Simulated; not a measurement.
{"formula": "Ag2CuPS4", "space_group": "I-4", "property": "Seebeck coefficient against doping and temperature", "of": {"carriers": "electrons"}, "method": {"name": "Boltzmann equation at a constant relaxation time, on r²SCAN's bands with spin–orbit coupling", "program": "The DFT code and BoltzTraP2 26.3.1"}, "notes": ["BoltzTraP2 interpolated the bands from 303 k-points that symmetry leaves distinct, and misses further points near the edges by about 1 meV.", "Each mass is that of one parabolic band with as many electrons and the same conductivity or Seebeck coefficient.", "The values without an axis are for grains of all orientations side by side.", "While one sign of carrier conducts, the coefficient depends on how the relaxation time changes with energy, and not on its length. The second set of values has scattering in proportion to the density of states, which in doped crystals missed measurements by more, nearly always falling short, and sometimes had the wrong sign.", "Doping only moves the Fermi level in the static crystal's bands, which is crude at 10²¹ per cm³. Phonon drag and polarons are left out, and whether the crystal can be so doped or so heated isn't calculated.", "The remaining notes are on the crystal's structure and ground state.", "r²SCAN puts Cu's and Ag's filled d levels too high, so such a compound's gap is typically 0.6 to 1.1 eV too narrow, and can close."], "caution": "Some of these results are doubtful; see the notes after them.", "structure": {"cell": {"a": 5.645, "c": 10.004}, "sites": [["Ag", "2a", 0, 0, 0], ["Ag", "2c", 0, 0.5, 0.25], ["Cu", "2b", 0, 0, 0.5], ["P", "2d", 0, 0.5, 0.75], ["S", "8g", 0.1927, 0.27, 0.6307]], "relaxed_in": "r²SCAN", "starting_structure": "a calculated one from the Alexandria database"}, "values": {"net_doping_per_cm3": [1e+18, 1e+19, 1e+20, 1e+21], "seebeck_coefficient_microvolt_per_K": {"300 K": [-308, -133, -37, null], "600 K": [-403, -215, -90, -86], "900 K": [-484, -293, -155, -114]}, "seebeck_coefficient_with_scattering_by_density_of_states_microvolt_per_K": {"300 K": [-256, -90, -6, null], "600 K": [-343, -156, -16, 75], "900 K": [-402, -210, -48, 64]}, "seebeck_coefficient_by_axis_microvolt_per_K": {"a": {"300 K": [-308, -133, -37, null], "600 K": [-404, -215, -94, -95], "900 K": [-489, -298, -164, -124]}, "c": {"300 K": [-308, -132, -37, null], "600 K": [-402, -213, -80, -51], "900 K": [-473, -281, -131, -74]}}, "conductivity_over_relaxation_time_1e18_per_ohm_m_s": {"300 K": [0.11, 1.1, 8.1, null], "600 K": [0.1, 0.98, 7.3, 30], "900 K": [0.082, 0.79, 5.9, 28]}, "conductivity_over_relaxation_time_by_axis_1e18_per_ohm_m_s": {"a": {"300 K": [0.12, 1.1, 8.5, null], "600 K": [0.11, 1.0, 7.7, 36], "900 K": [0.087, 0.84, 6.4, 34]}, "c": {"300 K": [0.1, 0.98, 7.4, null], "600 K": [0.092, 0.89, 6.5, 18], "900 K": [0.073, 0.7, 5.0, 17]}}, "undoped_seebeck_coefficient_microvolt_per_K": {"900 K": -589}, "undoped_seebeck_coefficient_with_scattering_by_density_of_states_microvolt_per_K": {"900 K": -783}, "undoped_seebeck_coefficient_by_axis_microvolt_per_K": {"a": {"900 K": -574}, "c": {"900 K": -626}}, "undoped_conductivity_over_relaxation_time_1e18_per_ohm_m_s": {"900 K": 0.0011}, "undoped_conductivity_over_relaxation_time_by_axis_1e18_per_ohm_m_s": {"a": {"900 K": 0.0012}, "c": {"900 K": 0.00094}}, "undoped_carriers_of_each_sign_per_cm3": {"900 K": 1.1e+16}, "fermi_level_above_the_conduction_band_bottom_eV": {"300 K": [-0.02, 0.06, 0.28, null], "600 K": [-0.11, 0.02, 0.24, 0.49], "900 K": [-0.23, -0.05, 0.19, 0.46]}, "conductivity_mass_in_electron_masses": {"300 K": [0.25, 0.26, 0.35, null], "600 K": [0.28, 0.29, 0.39, 0.95], "900 K": [0.34, 0.36, 0.47, 1.0]}, "seebeck_mass_in_electron_masses": {"300 K": [0.23, 0.24, 0.27, null], "600 K": [0.25, 0.25, 0.34, 1.5], "900 K": [0.31, 0.32, 0.46, 1.4]}, "highest_power_factor_over_relaxation_time_1e10_W_per_m_K2_s": {"300 K": 6.5, "600 K": 22, "900 K": 36}, "doping_at_that_power_factor_per_cm3": {"300 K": 8e+20, "600 K": 1e+21, "900 K": 1e+21}, "seebeck_coefficient_at_that_power_factor_microvolt_per_K": {"300 K": -49, "600 K": -86, "900 K": -114}, "with_a_coefficient_of_at_least_100_microvolt_per_K": {"highest_power_factor_over_relaxation_time_1e10_W_per_m_K2_s": {"300 K": 1.9, "600 K": 5.5}, "doping_at_that_power_factor_per_cm3": {"300 K": 1e+19, "600 K": 7e+19}, "seebeck_coefficient_at_that_power_factor_microvolt_per_K": {"300 K": -133, "600 K": -100}}, "gap_of_these_bands_eV": 1.48}, "ground_state": {"method": "r²SCAN", "program": "dft", "energy_above_hull_meV_per_atom": 7, "magnetic_order": "none"}, "notes_on_the_results": {"notes": ["The bands have a gap of 1.48 eV, against a gap of 1.51 eV without spin–orbit coupling.", "Within 0.3 eV of their bottom, the conduction bands have minima at Γ (one valley).", "The undoped values hang on the gap, and the coefficient above all on the assumption that electrons and holes have the same relaxation time. At 900 K they hold only for a perfect crystal, since a real one's defects can outnumber so few carriers. At 900 K the coefficient can be tens of μV/K off, since the sums count no state over 18 kT from the Fermi level. At 300 and 600 K the gap is too wide for the sums to give them.", "A null Seebeck coefficient at one doping is where the Fermi level would lie over 0.5 eV beyond the gap, which wasn't calculated.", "The highest power factor is sought among the dopings of 10¹⁷ to 10²¹ per cm³ that give the coefficient the carriers' own sign, and leave the Fermi level within 0.5 eV of the gap. At 300, 600 and 900 K it is still rising at one of those limits. At 300 and 600 K its coefficient is under 100 μV/K in size, so the carriers' own conduction of heat would leave a poor thermoelectric."], "on_the_method": {"known_error": "In our only tests with gaps over 1 eV in r²SCAN, on three oxides and TiCoSb, whose gaps reach 2.2 eV, it fell short of all 14 measured coefficients, typically by a third."}}, "run_times": {"this_property": ["r²SCAN+SOC single point with band energies, 3 runs (8 atoms, 4×4×4 k-mesh): from 14 s (bands at 39 k-points) to 43 s (bands at 210 k-points) on 16 vCPUs (AMD EPYC), summing to 78 s.", "BoltzTraP2, band interpolation and Boltzmann transport (8 atoms, 14 bands, 303 irreducible k-points): 6 s on 4 vCPUs (AMD EPYC).", "BoltzTraP2, band interpolation and search for valleys (8 atoms, 14 bands, 303 irreducible k-points): 3 s on 4 vCPUs (AMD EPYC).", "Together these used 21 vCPU-minutes."]}}